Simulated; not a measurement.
{"molecule": "CuH(hfac)", "what": "The cross section and rate for the ionisation of (hexafluoroacetylacetonato)hydridocopper by electrons, with its polarisability, in the gas", "formula": "C5H2CuF6O2", "ligands": {"hfac": "hexafluoroacetylacetonato"}, "about": "Each species is calculated as one molecule in vacuum, in its lowest form found. Molecules are chosen to fill series, and some have never been made.", "series": ["The ions of Cu(hfac)X, in the gas", "The ions of CuHX, in the gas", "The ions of CuH₂₋ₙ(hfac)ₙ, in the gas"], "method": {"structure": "The lowest form found of the neutral, a doublet, from starts that the learned potential OrbMol-v2 proposed. It was relaxed in ωB97X-D3(BJ), in PySCF.", "cross_section": "The binary-encounter-Bethe (BEB) model of Kim and Rudd (Phys. Rev. A 50, 3954), a formula with no fitted constant, on the binding and kinetic energies of Hartree–Fock orbitals from PySCF 2.15.1. Those are in def2-TZVP. The level with the largest share (98%) of the orbital that ωB97X-D3(BJ)'s ion lacks is moved to ωB97M-V's vertical ionisation energy, as is any that lies above that, and the others keep Hartree–Fock's energies, which are often too deep. The rates depend strongly on those levels, so they're rougher than the peak. It's the total over all the ions that a collision gives, but leaves out excitation followed by autoionisation. Orbitals of like energies are listed together. Atoms beyond Ne have that basis uncontracted, and SBKJC core potentials, after Huo and Kim (Chem. Phys. Lett. 319, 576). Ionisation from those cores is left out.", "on_G₀W₀'s_levels": "The same sum, on ωB97X-D3(BJ)'s orbitals in that basis, with their binding energies from PySCF's G₀W₀ (density-fitted, by analytic continuation), and with no level moved. Each estimates a band of the photoelectron spectrum, without spin–orbit coupling, though beyond about 20 eV a real band often breaks up into satellites. Levels that DFT puts deeper than 40 eV only keep DFT's energies, and are marked so. A level's make-up is Löwdin's, in the free atoms' orbitals. Each spin has levels of its own, which only roughly stand for the ion's multiplets.", "dipole_and_polarisability": "ωB97M-V without its VV10 term, in PySCF, with all electrons in x2c-TZVPPall and diffuse functions. The polarisability is the electronic part alone, from the dipole in small static fields."}, "checks_against_measurements": ["On 1 measured peak cross section of a transition metal's compound, BEB on Hartree–Fock's levels is off by 0.30 Å² (2.0%), but that is too few to judge. BEB on G₀W₀'s levels is off by 9.7%.", "The rates, and the cross sections away from the peak, aren't checked.", "On 23 measured first photoelectron bands of transition metals' compounds (mostly closed shells), G₀W₀ is off by a mean of 0.25 eV (2.6%) and at most 0.7 eV, which passes the limit of 5% that was set beforehand. Their deeper levels aren't checked.", "On 16 measured polarisabilities (of hydrides, halides, three metallocenes and OsO4), ωB97M-V is off by a mean of 0.31 Å³ (3.6%), which passes the limit of 6% that was set beforehand, as do its trends. It had no case like this one, so this counts as unchecked."], "vertical_ionisation_energy_eV": {"ωB97M-V": 10.05, "PBE0-D3(BJ)": 10.04, "r²SCAN-D4": 9.9, "B2GP-PLYP-D3(BJ)": 10.26}, "Hartree–Fock_orbitals_[binding_eV,kinetic_eV,electrons]": [[10.9, 40.8, 2, "moved to the ionisation energy"], [11.2, 26.2, 1], [12.1, 28.3, 1], [13.5, 70.8, 2], [14.9, 66.8, 2], [16.0, 65.7, 2], [17.0, 71.4, 2], [17.1, 61.5, 2], [17.5, 73.8, 2], [18.2, 202.4, 1], [18.3, 94.6, 4], [18.7, 99.2, 1], [18.8, 91.9, 8], [19.1, 93.9, 2], [19.2, 242.1, 2], [19.5, 80.7, 1], [19.6, 149.3, 1], [20.0, 89.0, 5], [20.1, 117.7, 2], [20.2, 131.6, 1], [20.4, 257.0, 2], [20.5, 157.7, 1], [21.0, 218.1, 1], [21.6, 71.7, 2], [21.9, 87.3, 1], [22.0, 125.1, 1], [23.0, 87.3, 1], [23.0, 130.8, 1], [23.1, 75.1, 6], [23.4, 150.9, 1], [24.2, 61.7, 2], [25.2, 68.7, 1], [25.3, 75.6, 1], [27.5, 68.6, 2], [28.7, 64.1, 2], [30.6, 49.8, 2], [39.5, 71.0, 4], [45.1, 105.1, 8], [47.7, 91.1, 4], [95.7, 138.2, 2], [98.0, 138.3, 2], [100.7, 139.6, 2], [145.6, 72.5, 1], [148.7, 73.0, 1], [309.2, 436.0, 6], [314.0, 436.5, 4], [561.0, 794.4, 4], [717.4, 1013.4, 12]], "BEB_cross_section_Å²": {"12 eV": 0.27, "15 eV": 0.96, "20 eV": 2.62, "30 eV": 7.47, "50 eV": 13.4, "70 eV": 16.0, "100 eV": 17.2, "200 eV": 16.0, "500 eV": 10.8, "1000 eV": 6.93}, "its_peak": {"eV": 114, "Å²": 17.3}, "BEB_rate_coefficient_for_Maxwellian_electrons_m³_per_s": {"kT = 2 eV": {"value": 1.6e-16, "with_the_methods'_highest_and_lowest_ionisation_energies": [1.5e-16, 1.7e-16]}, "kT = 3 eV": {"value": 1.4e-15, "with_the_methods'_highest_and_lowest_ionisation_energies": [1.4e-15, 1.5e-15]}, "kT = 5 eV": {"value": 1.1e-14, "with_the_methods'_highest_and_lowest_ionisation_energies": [1.1e-14, 1.1e-14]}, "kT = 10 eV": {"value": 7.5e-14, "with_the_methods'_highest_and_lowest_ionisation_energies": [7.4e-14, 7.5e-14]}}, "on_G₀W₀'s_levels": {"G₀W₀_levels_[binding_eV,kinetic_eV,electrons,make-up]": [[10.2, 50.2, 2, "56% C 2p, 40% O 2p"], [10.6, 81.2, 1, "37% H 1s, 24% O 2p"], [11.1, 68.0, 1, "40% O 2p, 27% H 1s"], [11.6, 63.4, 1, "40% O 2p, 27% H 1s"], [12.1, 99.8, 1, "50% O 2p"], [12.5, 143.8, 1, "45% Cu 3d"], [12.6, 98.4, 1, "57% O 2p"], [12.8, 225.3, 2, "77% Cu 3d"], [12.9, 247.2, 1, "90% Cu 3d"], [13.2, 214.9, 1, "71% Cu 3d"], [13.4, 243.2, 2, "86% Cu 3d"], [13.9, 195.6, 2, "64% Cu 3d"], [14.7, 98.3, 1, "41% O 2p, 30% F 2p"], [15.0, 110.3, 2, "54% F 2p"], [15.2, 79.3, 1, "52% F 2p, 27% O 2p"], [15.2, 142.8, 1, "36% Cu 3d, 24% F 2p"], [15.3, 106.2, 2, "62% F 2p"], [15.5, 95.7, 3, "77% F 2p"], [15.7, 93.5, 3, "82% F 2p"], [16.2, 87.6, 4, "82% F 2p"], [16.2, 100.0, 2, "80% F 2p"], [16.3, 71.8, 2, "52% F 2p, 24% C 2p"], [17.1, 65.9, 2, "44% F 2p, 20% C 2p"], [17.1, 78.9, 5, "80% F 2p"], [17.3, 84.1, 3, "93% F 2p"], [17.7, 65.7, 1, "46% O 2p, 27% C 2p"], [17.9, 85.2, 1, "37% O 2p, 30% C 2p"], [18.9, 61.4, 2, "40% O 2p"], [18.9, 62.5, 1, "36% C 2p, 34% F 2p"], [18.9, 65.6, 1, "34% F 2p, 32% C 2p"], [20.7, 76.1, 8, "70% F 2p"], [21.4, 61.2, 2, "43% F 2p, 36% C 2p"], [22.4, 72.2, 2, "47% F 2p, 22% C 2p"], [24.1, 70.3, 2, "34% F 2p, 22% C 2s"], [25.0, 64.7, 2, "30% C 2p, 26% C 2s"], [26.0, 50.9, 2, "48% C 2s, 31% C 2p"], [33.2, 71.9, 4, "57% O 2s"], [38.5, 105.4, 8, "82% F 2s"], [40.1, 89.3, 4, "68% F 2s, 21% C 2s", "DFT's"], [82.1, 137.6, 5, "100% Cu 3p", "DFT's"], [83.5, 138.4, 1, "100% Cu 3p", "DFT's"], [126.2, 72.2, 2, "99% Cu 3s", "DFT's"], [282.6, 435.4, 6, "99% C 1s", "DFT's"], [287.1, 435.9, 4, "100% C 1s", "DFT's"], [524.5, 793.8, 4, "100% O 1s", "DFT's"], [675.3, 1012.8, 12, "100% F 1s", "DFT's"]], "BEB_cross_section_Å²": {"12 eV": 0.251, "15 eV": 1.06, "20 eV": 3.82, "30 eV": 9.92, "50 eV": 16.8, "70 eV": 19.7, "100 eV": 21.1, "200 eV": 19.4, "500 eV": 13.0, "1000 eV": 8.34}, "its_peak": {"eV": 112, "Å²": 21.1}, "BEB_rate_coefficient_for_Maxwellian_electrons_m³_per_s": {"kT = 2 eV": 1.8e-16, "kT = 3 eV": 1.8e-15, "kT = 5 eV": 1.5e-14, "kT = 10 eV": 9.8e-14}, "agreement": "Its first level, at 10.22 eV, is 2% above ωB97M-V's vertical ionisation energy. Its peak is 22% above that on Hartree–Fock's levels, and its rate at kT = 3 eV is 25% above theirs."}, "in_ωB97M-V": {"dipole_moment_D": 0.87, "mean_polarisability_Å³": 15.3}, "atoms_in_ωB97X-D3(BJ)_Å": "Cu 0.000 0.000 0.000; H -0.876 -0.084 1.200; F 1.394 4.577 -2.149; C 0.711 4.015 -1.140; F 1.222 4.472 0.012; F -0.564 4.418 -1.227; C 0.777 2.467 -1.166; O 0.119 1.937 -0.237; C 1.531 1.842 -2.175; C 1.636 0.451 -2.261; C 2.478 -0.170 -3.399; F 1.699 -0.941 -4.171; F 3.449 -0.937 -2.882; F 3.051 0.757 -4.181; O 1.112 -0.413 -1.506; H 2.045 2.457 -2.908", "run_times": ["ωB97X-D3(BJ) relaxations of a neutral species, with its vibrations, and its single points in four functionals and with spin–orbit coupling, and its ions at that structure, its Hartree–Fock orbitals and its dipole in small fields, in PySCF (16 atoms): 2,862 s on 16 vCPUs (AMD EPYC).", "ωB97X-D3(BJ) single points of a neutral and its cation, with the neutral's Hartree–Fock orbitals and G0W0 levels, in PySCF (16 atoms): 900 s on 16 vCPUs (AMD EPYC)."]}